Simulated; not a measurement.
{"formula": "NbRh2Cu", "space_group": "P4/mmm", "property": "relaxed structure and formation energy", "method": {"name": "r²SCAN", "program": "dft", "known_error": "On alloys and other crystals with few anions or none in our tests, it missed measured formation enthalpies by 0.05 eV per atom and volumes by 1.5% on average. Its competing phases and elements may have used any of our builds. Put on one zero, their energies agreed within 0.13 meV per atom in nine of ten, but about one magnetic run in fifty ended in another state."}, "notes": ["A learned potential took the relaxation's first steps, and DFT finished it. No distortion of lower symmetry was looked for, except any that an order of spins or orbitals brings, so the crystal may be unstable against one.", "The hull is built from a list of measured and predicted phases of these elements, in the same method. Most of those were relaxed by a learned potential and then loosely by DFT, which in a few left the potential's cell as it was.", "In our tests the cohesive energies of 22 transition metals missed by 0.4 eV per atom on average, and a compound carries its elements' errors in proportion.", "The states at the Fermi level are averaged over about 0.1 eV.", "The formation energy is relative to bcc Nb, fcc Rh and fcc Cu."], "structure": {"cell": {"a": 3.975, "c": 3.552}, "sites": [["Nb", "1a", 0, 0, 0], ["Rh", "2e", 0, 0.5, 0.5], ["Cu", "1c", 0.5, 0.5, 0]], "relaxed_in": "r²SCAN", "before_relaxation": {"source": "a calculated one from the Alexandria database", "space_group": "P4/mmm", "cell": {"a": 4.006, "c": 3.617}, "sites": [["Nb", "1a", 0, 0, 0], ["Rh", "2e", 0, 0.5, 0.5], ["Cu", "1c", 0.5, 0.5, 0]]}}, "values": {"formation_energy_eV_per_atom": -0.423, "energy_above_hull_meV_per_atom": 0, "cohesive_energy_eV_per_atom": 5.72, "band_gap_eV": 0.0, "states_at_fermi_level_per_eV_per_atom": 0.22, "unenhanced_sommerfeld_coefficient_mJ_per_K2_per_mol_of_atoms": 0.51, "density_g_per_cm3": 10.72, "volume_Å3_per_atom": 14.03, "magnetic_order": "none", "dimensions_of_bonding": 3, "is_polar": false, "nearest_neighbours_Å": {"Nb–Rh": 2.67, "Rh–Cu": 2.67}, "neighbours": {"Nb": "8 Rh at 2.67 Å and 4 Cu at 2.81 Å [cuboctahedron]", "Rh": "4 Nb at 2.67 Å, 4 Cu at 2.67 Å and 4 Rh at 2.81 Å [cuboctahedron]", "Cu": "8 Rh at 2.67 Å and 4 Nb at 2.81 Å [cuboctahedron]"}, "shortest_distances_of_other_pairs_Å": {"Nb–Nb": 3.55, "Cu–Cu": 3.55}, "lowest_mixture_of_other_formulas": [{"formula": "NbRh3", "space_group": "P6_3/mmc", "share_of_atoms": 0.5, "formation_energy_eV_per_atom": -0.582, "structure_is_from": "the Materials Project"}, {"formula": "NbRh", "space_group": "P4/mmm", "share_of_atoms": 0.25, "formation_energy_eV_per_atom": -0.452, "structure_is_from": "the Materials Project"}, {"formula": "Cu", "share_of_atoms": 0.25}], "energy_above_that_mixture_meV_per_atom": -19}, "notes_on_the_results": {"notes": ["Another structure of this formula, one built by analogy with a form of TaRh₂Cu, in space group Fm-3m, lies 10 meV per atom above the crystal.", "No lower state came from starting with parallel spins."]}, "run_times": {"relaxation_and_ground_state": ["The learned potential PET-MAD, first guess at the structure, which DFT may not use (4 atoms): 12 s on 4 vCPUs (AMD EPYC).", "r²SCAN single point, 4 runs (4 atoms): from 5 s (144 k-points, spin-polarised) to 7 s (588 k-points, spin-polarised, light settings) on 4 vCPUs (AMD EPYC), summing to 25 s.", "r²SCAN relaxation (4 atoms, 640 k-points, 5 steps): 12 s on 4 vCPUs (AMD EPYC).", "r²SCAN relaxation (4 atoms, 3,744 k-points, 4 steps): 8 s on 16 vCPUs (AMD EPYC).", "r²SCAN single point with band energies (4 atoms, 768 k-points, bands at 354 k-points): 11 s on 4 vCPUs (AMD EPYC).", "Together these used 6.1 vCPU-minutes."]}}